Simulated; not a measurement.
{"formula": "Ba2Sn3Bi4", "space_group": "P-1", "property": "orbital make-up of the electronic states", "method": {"name": "r²SCAN+rVV10, with Löwdin's projections of the states", "program": "our DFT code", "known_error": "In our tests on 61 crystals, our DFT code and VASP agreed within 0.05 eV on a centre and 1 point on a share nine times in ten, but another choice of orbitals often changes a share by 10 to 60% of itself, and typically moves a centre by 0.1 eV, or by 0.3 for an early metal's d and 0.7 for a metal's p."}, "notes": ["Our DFT code projects the states on free atoms' orbitals, made orthogonal by Löwdin's method, and our own script averages over energy, so counts and shares are approximate.", "A shell's centre is the mean energy of the middle 80% of its filled states, over all its element's atoms, and its marks are the means around their 10% and 90% points. Its count includes its share of the bonds, so a formally empty shell has one too.", "Energies are from the Fermi level, and states are counted down to −17 eV. A shell may have gaps between its marks, so its centre is a mean and needn't be a level. Weight in a distant band can pull a mark far out, and the centre too.", "Densities of states are of both spins, and are converged to about 5%, except beside narrow peaks and in dips. Those at the Fermi level are averaged over about 0.1 eV, so beside a steep edge they take in its tail.", "The rest of the states lies in shells that aren't named, such as most elements' outer s, or in no orbital, as between the atoms. Most metals' empty p shells aren't projected on, so their neighbours' counts and shares take in part of that weight.", "The empty d shell of Ba is projected on for the shares, and not for the counts.", "The d shell of Ba is wide enough to take in part of the neighbours' states, so its weight at the Fermi level can be too high.", "These states are calculated without spin–orbit coupling, which would split Ba 5p, Bi 6p and Sn 5p.", "The remaining notes are on the crystal's structure and ground state.", "The crystal's structure is within 0.1 Å of space group C2/m."], "caution": "The crystal's structure or ground state is in some doubt; see the notes after the results.", "values": {"filled_shells": {"Ba 5p": {"electrons_per_atom": 6.0, "centre_eV": -13.82, "lower_mark_eV": -13.9, "upper_mark_eV": -13.4}, "Sn 5s": {"electrons_per_atom": 1.6, "centre_eV": -6.87, "lower_mark_eV": -9.8, "upper_mark_eV": -3.3}, "Sn 5p": {"electrons_per_atom": 2.7, "centre_eV": -2.43, "lower_mark_eV": null, "upper_mark_eV": -0.7}, "Bi 6s": {"electrons_per_atom": 1.8, "centre_eV": -10.62, "lower_mark_eV": -11.8, "upper_mark_eV": -6.4}, "Bi 6p": {"electrons_per_atom": 3.5, "centre_eV": -2.11, "lower_mark_eV": -5.8, "upper_mark_eV": -0.5}}, "states_at_the_fermi_level_per_eV_per_atom": 0.48, "mean_states_per_eV_per_atom_in_ranges_from_the_fermi_level": {"−1.5 to 0 eV": 0.66, "−0.3 to 0 eV": 0.54, "0 to 0.3 eV": 0.35, "0 to 1.5 eV": 0.33}, "shares_at_the_fermi_level_percent": {"Bi 6p": 61, "Sn 5p": 19, "Ba 5d": 11, "Sn 5s": 4, "Bi 6s": 3, "the rest": 3}, "states_at_the_fermi_level_per_eV_per_atom_of_its_element": {"Ba 5d": 0.23, "Sn 5s": 0.054, "Sn 5p": 0.27, "Bi 6s": 0.028, "Bi 6p": 0.65}}, "structure": {"cell": {"a": 4.563, "b": 6.901, "c": 10.874, "alpha": 99.62, "beta": 89.68, "gamma": 70.73}, "sites": [["Ba", "2i", 0.2461, 0.5123, 0.7165], ["Sn", "1a", 0, 0, 0], ["Sn", "2i", 0.4248, 0.1432, 0.4135], ["Bi", "2i", -0.0397, 1.0824, 0.7273], ["Bi", "2i", 0.3362, 0.3269, 0.0168]], "relaxed_in": "r²SCAN+rVV10", "starting_structure": "a calculated one from the Alexandria database"}, "ground_state": {"method": "r²SCAN+rVV10", "program": "our DFT code", "energy_above_hull_meV_per_atom": 60, "magnetic_order": "none"}, "notes_on_the_results": {"notes": ["Part of Sn 5p lies far down, among the s bands, which pull its lower mark down to −8.2 eV, so that isn't given as a value.", "Within 1.5 eV of the Fermi level the density of states, per eV and atom and averaged over about 0.1 eV, is highest (0.89) at −1.45 eV. It stays above half of that from −2.83 to +0.03 eV, which reaches beyond those 1.5 eV. Within 1.5 eV of the Fermi level it is lowest (0.22) at +0.80 eV.", "The remaining notes are on the crystal's structure and ground state.", "The crystal's relaxation moved far from the starting structure."]}, "run_times": {"this_property": ["Our DFT code, r²SCAN+rVV10 single point with density of states, 2 runs (9 atoms, 192 k-points, 900-point k-mesh for the density of states): 73 s to 1.7 min each on 16 vCPUs (AMD EPYC).", "Of these, the runs added for the analysis of the shells (methods run: r²SCAN+rVV10) used 19 vCPU-minutes.", "Of these, the runs added for the analysis of the Fermi level (methods run: r²SCAN+rVV10) used 27 vCPU-minutes.", "A calculation may also rest on runs that weren't added for it."]}}